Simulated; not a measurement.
{"formula": "Hf2TiAs3", "space_group": "P-3m1", "property": "orbital make-up of the electronic states", "method": {"name": "r²SCAN, with Löwdin's projections of the states", "program": "our DFT code", "known_error": "In our tests on 61 crystals, our DFT code and VASP agreed within 0.05 eV on a centre and 1 point on a share nine times in ten, but another choice of orbitals often changes a share by 10 to 60% of itself, and typically moves a centre by 0.1 eV, or by 0.3 for an early metal's d and 0.7 for a metal's p."}, "notes": ["Our DFT code projects the states on free atoms' orbitals, made orthogonal by Löwdin's method, and our own script averages over energy, so counts and shares are approximate.", "A shell's centre is the mean energy of the middle 80% of its filled states, over all its element's atoms, and its marks are the means around their 10% and 90% points. Its count includes its share of the bonds, so a formally empty shell has one too.", "Energies are from the Fermi level, and states are counted down to −17 eV. A shell may have gaps between its marks, so its centre is a mean and needn't be a level. Weight in a distant band can pull a mark far out, and the centre too.", "Densities of states are of both spins, and are converged to about 5%, except beside narrow peaks and in dips. Those at the Fermi level are averaged over about 0.1 eV, so beside a steep edge they take in its tail.", "The rest of the states lies in shells that aren't named, such as most elements' outer s, or in no orbital, as between the atoms. Most metals' empty p shells aren't projected on, so their neighbours' counts and shares take in part of that weight.", "These states are calculated without spin–orbit coupling, which would split Hf 5d.", "The remaining notes are on the crystal's structure and ground state.", "A non-collinear magnetic order, of which none was calculated, may be lower."], "caution": "The crystal's structure or ground state is in some doubt; see the notes after the results.", "values": {"filled_shells": {"Hf 5d": {"electrons_per_atom": 3.0, "centre_eV": null, "lower_mark_eV": null, "upper_mark_eV": -0.6}, "Ti 3d": {"electrons_per_atom": 2.9, "centre_eV": -2.42, "lower_mark_eV": -6.2, "upper_mark_eV": -0.2}, "As 4s": {"electrons_per_atom": 1.5, "centre_eV": -12.2, "lower_mark_eV": -13.2, "upper_mark_eV": -10.4}, "As 4p": {"electrons_per_atom": 3.9, "centre_eV": -4.24, "lower_mark_eV": -6.1, "upper_mark_eV": -2.5}}, "states_at_the_fermi_level_per_eV_per_atom": 0.42, "mean_states_per_eV_per_atom_in_ranges_from_the_fermi_level": {"−1.5 to 0 eV": 0.32, "−0.3 to 0 eV": 0.46, "0 to 0.3 eV": 0.52, "0 to 1.5 eV": 0.91}, "shares_at_the_fermi_level_percent": {"Hf 5d": 42, "Ti 3d": 41, "As 4p": 11, "As 4s": 1, "the rest": 5}, "states_at_the_fermi_level_per_eV_per_atom_of_its_element": {"Hf 5d": 0.54, "Ti 3d": 1.03, "As 4s": 0.008, "As 4p": 0.096}}, "structure": {"cell": {"a": 3.784, "c": 9.225}, "sites": [["Hf", "2d", "1/3", "2/3", 0.326], ["Ti", "1a", 0, 0, 0], ["As", "1b", 0, 0, 0.5], ["As", "2d", "1/3", "2/3", 0.8422]], "relaxed_in": "r²SCAN", "starting_structure": "a calculated one from the Alexandria database"}, "ground_state": {"method": "r²SCAN", "program": "our DFT code", "energy_above_hull_meV_per_atom": 89, "magnetic_order": "antiferromagnetic"}, "notes_on_the_results": {"notes": ["Part of Hf 5d lies far down, among the s bands, which pull its lower mark down to −9.8 eV, and can pull its centre too, which comes out at −3.91 eV, so neither is given as a value.", "Within 1.5 eV of the Fermi level the density of states, per eV and atom and averaged over about 0.1 eV, is highest (1.23) at +1.35 eV. Within 1.5 eV of the Fermi level it is lowest (0.14) at the lower end of that range.", "The remaining notes are on the crystal's structure and ground state.", "Only some starts reach its moments, and DFT often gives such a metal moments that the real one lacks, so this one's may not be real."]}, "run_times": {"this_property": ["Our DFT code, r²SCAN single point with density of states (12 atoms, 600 k-points, 3,564-point k-mesh for the density of states, spin-polarised): 2.5 min on 16 vCPUs (AMD EPYC)."]}}